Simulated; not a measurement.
{"formula": "La2NiO4", "space_group": "P4_2/ncm", "property": "surface energy and band edges", "of": {"face": "(0 0 1)", "termination": "2 O, with 2 La at 0.51 Å beneath it as cut"}, "method": {"name": "r²SCAN+U (U = 2.4 eV on Ni) on a slab, with HSE06 for the band edges that are marked so", "program": "dft", "known_error": "Magnets with a gap are untested, and on ten faces of other crystals ionisation energies were on average 0.8 eV too low in r²SCAN and 0.4 eV off in HSE06, and up to 1.7 and 1.1 too low. No slab in those tests had a U."}, "notes": ["The slab was started in the crystal's magnetic order, and no other was tried at the face.", "The moments are sizes, for each element's outermost atoms, however deep those lie. Each is within a sphere whose radius is about 0.4 of its atom's shortest bond, so a change in that bond at the face changes the value by that alone.", "The cut breaks 13.0 La–O (2.34 Å) bonds per nm², for the two new faces together.", "With a U, the d or f electrons at a face may have several states, and no other was sought.", "The slab is bare and stoichiometric. A learned potential (PET-OMat) chose its cut and starting positions, from which r²SCAN+U relaxed it, with its middle held. A reconstruction may have been missed.", "The remaining notes are on the crystal's structure and ground state.", "In our tests on oxides of divalent Mn or Ni, the gap in r²SCAN with a U was mostly too narrow, by up to 1.8 eV.", "r²SCAN+U can choose the wrong magnetic order, or give one to a crystal that really has none."], "structure": {"origin_choice": 2, "cell": {"a": 5.549, "c": 12.434}, "sites": [["La", "8i", 0.0104, 0.0104, 0.1366], ["Ni", "4c", 0, 0, 0.5], ["O", "4a", 0.75, 0.25, 0], ["O", "4e", 0.25, 0.25, 0.4802], ["O", "8i", 0.0393, 0.0393, 0.6779]], "relaxed_in": "r²SCAN+U (U = 2.4 eV on Ni)", "starting_structure": "a measured one from the Crystallography Open Database", "slab": {"atoms": 56, "thickness_A": 24.9, "surface_cell": {"a": 5.55, "b": 5.55, "gamma": 90.0}}}, "values": {"surface_energy_J_per_m2": 1.15, "ionisation_energy_eV": 3.55, "electron_affinity_eV": 1.02, "ionisation_energy_hse06_eV": 4.1, "electron_affinity_hse06_eV": 0.65, "gap_at_face_eV": 2.53, "tensile_surface_stress_averaged_over_directions_N_per_m": 2.4, "outer_atoms_move_out_from_slab_middle_A": {"O": -0.02}, "moment_within_spheres_of_topmost_atoms_μB": {"Ni": 1.62}, "their_moment_within_spheres_in_the_crystal_μB": {"Ni": 1.61}}, "ground_state": {"method": "r²SCAN+U", "program": "dft", "energy_above_hull_meV_per_atom": 10, "magnetic_order": "antiferromagnetic"}, "run_times": {"this_property": ["The learned potential PET-OMat, first guess at the structure, which DFT may not use (28 atoms): 11 s on 4 vCPUs (AMD EPYC).", "The learned potential PET-OMat, screening and relaxations of candidate slabs, 4 runs: from 1.7 min (at most 96 atoms, 1 face) to 4.4 min (at most 200 atoms, 6 faces) on 16 vCPUs, summing to 12 min.", "r²SCAN+U single point, 2 runs (168 atoms, spin-polarised, cell with vacuum): 14 min (6 k-points) and 54 min (28 k-points) on 32 vCPUs (AMD EPYC).", "r²SCAN+U single point, 4 runs (28 atoms, spin-polarised): from 33 s (40 k-points) to 2.2 min (48 k-points) on 4 vCPUs, summing to 5.3 min.", "r²SCAN+U single point, 9 runs (spin-polarised): from 17 s (28 atoms, 9 k-points, cell with vacuum) to 9.0 min (168 atoms, 6 k-points, cell with vacuum) on 16 vCPUs (AMD EPYC), summing to 24 min.", "r²SCAN+U relaxation in a fixed cell, 3 runs (spin-polarised, cell with vacuum, 6 steps): from 2.0 min (56 atoms, 9 k-points) to 8.3 min (112 atoms, 6 k-points) on 16 vCPUs (AMD EPYC), summing to 14 min.", "r²SCAN+U relaxation in a fixed cell (168 atoms, 6 k-points, spin-polarised, cell with vacuum, 6 steps): 9.6 min on 32 vCPUs (AMD EPYC).", "r²SCAN+U relaxation in a fixed cell (28 atoms, 9 k-points, spin-polarised, cell with vacuum, 6 steps): 2.6 min on 4 vCPUs (AMD EPYC).", "r²SCAN+U relaxation in a fixed cell (56 atoms, 6 k-points, spin-polarised, cell with vacuum, 5 steps): 6 s on one H100 GPU.", "r²SCAN+U single point with band energies, 3 runs (spin-polarised, cell with vacuum): from 4.6 min (56 atoms, 16 k-points, bands at 38 k-points) to 26 min (168 atoms, 6 k-points, bands at 17 k-points) on 16 vCPUs (AMD EPYC), summing to 42 min.", "r²SCAN+U single point with band energies (28 atoms, 16 k-points, bands at 1 k-point, spin-polarised): 35 s on 4 vCPUs (AMD EPYC).", "HSE06 single point with band energies (28 atoms, 16 k-points, bands at 1 k-point, spin-polarised): 85 s on 16 vCPUs (AMD EPYC).", "HSE06 single point (112 atoms, 2 k-points, spin-polarised, cell with vacuum): 5.4 h on 32 vCPUs (Intel Xeon).", "HSE06 single point, 2 runs (spin-polarised, cell with vacuum): 19 min (28 atoms, 9 k-points) and 42 min (56 atoms, 3 k-points) on 16 vCPUs (AMD EPYC).", "Together these used 257 vCPU-hours and 6 s of an H100.", "These runs were for 3 cuts of its faces together."]}}